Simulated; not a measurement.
{"formula": "SrFe3(P2O7)2", "space_group": "P2_1/c", "property": "surface energy and band edges", "of": {"face": "(1 0 -1)", "termination": "O (out of 3 O), with Fe at 0.13 Å, O at 0.45 Å, O at 0.87 Å, P at 1.13 Å, 2 O (out of 3 O) at 1.51 Å and P at 1.77 Å beneath it as cut"}, "method": {"name": "r²SCAN+U (U = 2.5 eV on Fe) on a slab", "program": "dft"}, "notes": ["The cut isn't flat, but goes round some atoms.", "The cut breaks 13.2 Fe–O (2.10 to 2.28 Å) and 5.3 Sr–O (2.64 to 2.74 Å) bonds per nm², for the two new faces together.", "In the slab, the orbitals that have a U started from the crystal's own filling. The free atoms were slightly shaken. The outer ions' other fillings weren't searched, and one may lie lower.", "The slab is bare and stoichiometric. A learned potential (PET-OMat) chose its cut and starting positions, from which r²SCAN+U relaxed it.", "The remaining notes are on the crystal's structure and ground state.", "In our tests on oxides, the gap in r²SCAN with a U missed measured ones by 0.5 eV on average, and was about as often too wide as too narrow.", "r²SCAN+U can choose the wrong magnetic order, or give one to a crystal that really has none."], "caution": "Some of these results are doubtful; see the notes after them.", "values": {"surface_energy_J_per_m2": null, "ionisation_energy_eV": null, "electron_affinity_eV": null}, "structure": {"cell": {"a": 7.569, "b": 7.756, "c": 9.605, "beta": 112.14}, "sites": [["Sr", "2a", 0, 0, 0], ["Fe", "2b", 0.5, 0, 0], ["Fe", "4e", 0.3104, 0.1236, 0.4715], ["P", "4e", 0.1026, 0.0544, 0.7033], ["P", "4e", 0.3875, 0.7048, 0.1932], ["O", "4e", 0.0971, 0.5108, 0.8049], ["O", "4e", 0.1171, 0.1789, 0.5876], ["O", "4e", 0.184, 0.6302, 0.1794], ["O", "4e", 0.2245, 0.1116, 0.865], ["O", "4e", 0.3416, 0.6246, 0.6099], ["O", "4e", 0.4713, 0.578, 0.1141], ["O", "4e", 0.5002, 0.7163, 0.3618]], "relaxed_in": "r²SCAN+U (U = 2.5 eV on Fe)", "starting_structure": "a calculated one from the Materials Project", "slab": {"atoms": 88, "thickness_A": 13.8, "surface_cell": {"a": 7.76, "b": 9.73, "gamma": 90.0}}}, "ground_state": {"method": "r²SCAN+U", "program": "dft", "energy_above_hull_meV_per_atom": 0, "magnetic_order": "antiferromagnetic"}, "notes_on_the_results": {"notes": ["Those differ slightly, which adds to the error of any difference between the runs, and can by itself fail a check.", "The slab, or the cell that it's set against, may not have kept the crystal's state of spins and orbitals. So its figures are unreliable, and none is given as a value."], "on_the_method": {"known_error": "None applies, since it gives no value."}}, "run_times": {"this_property": ["The learned potential PET-OMat, first guess at the structure, which DFT may not use (44 atoms): 9 s on 4 vCPUs (AMD EPYC).", "The learned potential PET-OMat, screening and relaxations of candidate slabs, 4 runs: from 3.8 min (at most 96 atoms, 1 face) to 16 min (at most 200 atoms, 7 faces) on 16 vCPUs, summing to 34 min.", "r²SCAN+U relaxation in a fixed cell, with its SCF unconverged, 2 runs (88 atoms, 6 k-points, spin-polarised, cell with vacuum): 22 min each on 16 vCPUs (AMD EPYC).", "r²SCAN+U relaxation in a fixed cell, 2 runs (88 atoms, 6 k-points, spin-polarised, cell with vacuum, 9 steps): 92 to 95 min each on 32 vCPUs (AMD EPYC).", "r²SCAN+U single point, 13 runs (spin-polarised): from 29 s (44 atoms, 36 k-points) to 4.1 min (132 atoms, 9 k-points, cell with vacuum) on 16 vCPUs (AMD EPYC), summing to 23 min.", "r²SCAN+U relaxation in a fixed cell, 8 runs (spin-polarised): from 66 s (44 atoms, 36 k-points, 7 steps) to 16 min (88 atoms, 6 k-points, cell with vacuum, 11 steps) on 16 vCPUs (AMD EPYC), summing to 45 min.", "r²SCAN+U single point with band energies, 5 runs (spin-polarised): from 21 s (44 atoms, 12 k-points, bands at 1 k-point) to 8.2 min (132 atoms, 9 k-points, bands at 17 k-points, cell with vacuum) on 16 vCPUs (AMD EPYC), summing to 23 min.", "HSE06 single point with band energies (44 atoms, 12 k-points, bands at 4 k-points, spin-polarised): 2.7 min on 16 vCPUs (AMD EPYC).", "HSE06 single point, with its SCF unconverged, 4 runs (88 atoms, 4 k-points, spin-polarised, cell with vacuum): 14 to 25 min each on 32 vCPUs (AMD EPYC), summing to 74 min.", "HSE06 single point, 2 runs (88 atoms, 4 k-points, spin-polarised, cell with vacuum): 2.5 to 3.2 h each on 32 vCPUs (AMD EPYC).", "Together these used 366 vCPU-hours.", "These runs were for 4 cuts of its faces together."]}}